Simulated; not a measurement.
{"property": "core-level binding energies and their shifts (XPS)", "surface": "α-cristobalite SiO₂(101) with 4.9 single silanols per nm²", "species": "What this step leaves on the surface.", "step": "Ligand's removal by a hydrogen atom, on α-cristobalite SiO₂(101) with 4.9 single silanols per nm²: first Ga(NMe₂)₃ monomer binds at O–H and loses NMe₂ as HNMe₂; and in this step an H atom takes the grafted group's NMe₂, as HNMe₂", "equation": "O–Ga(NMe₂)₂* + H → O–Ga(NMe₂)* + HNMe₂", "notation": "A star marks what is bound to the surface. The atoms before a grafted atom count the surface's hydrogens that its ligands have taken, and it may be bonded to more. NMe₂ is dimethylamido.", "molecules": ["Ga(NMe₂)₃, tris(dimethylamido)gallium", "H, hydrogen atom", "HNMe₂, dimethylamine"], "structure_from": "r²SCAN+rVV10 in our DFT code relaxed it, after a search with a learned potential. Nothing here shows that the step occurs, and the product may have lower forms.", "series": ["Core levels after a step on α-cristobalite SiO₂(101) with 4.9 single silanols per nm²: first M(NMe₂)₃ binds at O–H and loses NMe₂ as HNMe₂; and in this step an H atom takes the grafted group's NMe₂, as HNMe₂, changing the central atom M", "Core levels after a step on α-cristobalite SiO₂(101) with 4.9 single silanols per nm²: first GaL₃ binds at O–H and loses L as HL; and in this step an H atom takes the grafted group's L, as HL, changing the ligand L"], "slab": "The slab was cut from the bulk crystal, with two sheets of tetrahedra. Its lowest layers are held at the bulk's places, and their cut bonds are capped with H. Its top was annealed with the learned potential PET-MAD-S 1.6, and r²SCAN+rVV10 then chose among several forms. Here its cell has 64 O, 32 Si, 21 H, Ga, 2 C and N in all, on 1.63 nm², which makes 0.61 of the added species per nm².", "definition": "A binding energy is the energy that takes one electron out of that atom's core shell, with the other electrons relaxed and the nuclei held, as in the main line of an X-ray photoelectron spectrum (XPS). It counts from the clean face's vacuum level, with the substrate's own lines held where they are on the clean face, as spectra are aligned in practice. A measured spectrum counts from the sample's Fermi level, and so lies several eV lower, so it's the distances between the lines here, the substrate's included, that compare with one. A shift is this line less the other, so that a positive one is a higher binding energy. Its initial-state part is the change in the depth of the shell's Kohn–Sham level without a hole, and its final-state part is the rest, which is negative where the hole is better screened. Satellites, multiplets and vibrations are left out.", "method": "Plane-wave PAW DFT in VASP 6.6.1, in r²SCAN, HSE06 and PBEsol, all on that one structure, with a cutoff of 450 eV, real-space projectors, Gaussian smearing of 0.05 eV, the Γ point, and the Coulomb kernel cut off across the vacuum. The PAW files are O, Si_GW, H, Ga_d, C and N_GW. Each energy is the difference of two self-consistent total energies, with and without the hole (ΔSCF). The hole is spherical and has no spin, and the rest of the core is frozen. The runs are spin-polarised, with the total moment held at 1 μB. The electron leaves the slab. Our own classical correction turns the thin slab, with a hole in every cell, into a thick solid with one hole. It treats the hole as a charge in a layered dielectric (after Komsa and Pasquarello, Phys. Rev. Lett. 110, 095505, 2013), whose permittivity is the slab's own answer to a field in r²SCAN. With a hole the bands' fillings are held, with few or no empty bands, so VASP's warnings of too few bands and of their order are expected. The energy is minimised until a step gains under 3 meV, or for at most 21 steps (twice, if those still gain over 30), in PBEsol from the ground state's orbitals, and then in each other functional from the last one's. That aims at the state which grows out of the ground state, though where the hole pulls an empty level down, electrons can drift into it. Charges are Bader's, from critic2, and count the hole's own. They're only a rough guide to a shift, since a hole makes its atom's basin swell, and the border between two atoms of one element moves easily. So a species' gain of Bader electrons overstates what the hole draws from the slab, most of all where its atom is bonded to the surface. A bond here is a distance within about 0.4 Å of the sum of two covalent radii.", "scale": "The calculation gives only differences, so each functional is made to match one measured line of each element, which no shift depends on: Ga 2p3/2 at 1116.4 eV from the Fermi level in gallium (as given by the X-Ray Data Booklet), with HSE06 made to match r²SCAN on GaMe3 gas instead; N 1s at 405.52 eV in NH3 gas (as given by Jana and Herbert, 2023); C 1s at 290.84 eV in CH4 gas (as given by Wang and Chong, 2025); O 1s at 539.9 eV in H2O gas (as given by Ozaki et al., 2016); Si 2p3/2 at 107.1 eV in SiH4 gas (our estimate from the 107.3 eV that Ozaki et al., 2016 give for Si 2p, which we take for the doublet's centre). ", "known_errors": "Our lab check was on OH, water and small molecules on oxides, half of them on TiO₂. r²SCAN missed 14 measured shifts between two lines of one element in one sample by 0.30 eV on average, or 11% of their mean size (HSE06 by 0.31 eV and PBEsol by 0.29 eV), and by 1.1 at most, and had the right sign in 14 of the 14 of 0.2 eV or more. It missed 4 distances between lines of unlike elements by 0.34 eV on average, or 0.16% (HSE06 by 0.26 eV and PBEsol by 0.53 eV), and by 0.5 at most. That met our own marks. It had no case like this one, with such a species on this sort of substrate, so these values' errors may be larger. The scale of Ga is set in a metallic crystal, and carries over to other materials less well. On such scales r²SCAN's binding energies of gases were off from measurements by -0.1 to +0.1 eV for Sn, -1.2 to -0.3 eV for Ti, -1.1 to -0.3 eV for Cr, +0.3 to +0.4 eV for Fe and +0.2 to +0.9 eV for Co (at most 0.3%), and no other element was tested. A distance between such a line and another element's has that error too, and shifts between like compounds should be surer. On the molecules by which we chose the PAW files, r²SCAN's shifts differed on average from those of all-electron PySCF, whose whole core relaxes, by 0.04 eV for Ga (2%; 4 molecules; 0.29 eV in the final-state part alone), 0.04 eV for N (1%; 8 molecules; 0.02 eV in the final-state part alone), 0.05 eV for C (1%; 10 molecules; 0.03 eV in the final-state part alone), 0.03 eV for O (2%; 8 molecules; 0.05 eV in the final-state part alone) and 0.18 eV for Si (7%; 6 molecules; 0.11 eV in the final-state part alone). In tests on a few insulators and semiconductors, a line moved by 0.03 eV on average and 0.16 at most with the holes twice as far apart, at the same coverage (21 holes, in PBEsol); by 0.03 eV on average and 0.10 at most with a thicker slab (9 holes, in PBEsol); by 0.01 eV on average and 0.08 at most with a finer k-mesh (15 holes, in PBEsol); by 0.03 eV on average and 0.13 at most with a cutoff of 600 eV and exact projectors (9 holes, in r²SCAN). Between our thin slabs of one compound, the distance of the substrate's own lines from each other varies by up to about 0.4 eV (0.7 in SrTiO₃). No shift of a surface species from a free molecule was checked against measurements, and such a one also has the error of the face's vacuum level. The lines are for this coverage, and include the field of the species in the other cells. In three PBEsol tests outside metals, a quarter of the coverage moved a line by 0.14 to 0.37 eV, or 14 to 27% of the species' change to the vacuum level. A line also depends on its structure: bonds 0.02 Å shorter moved one molecule's Hf 4f by 0.22 eV.", "substrate": {"about": "Its own lines are of a hole on one atom near the clean slab's middle, which is only 4 Å under its outermost atoms, moved by their initial-state shifts to the mean of that element's atoms there.", "binding_energy_eV": {"Si 2p3/2": {"r²SCAN": 108.64, "HSE06": 108.69, "PBEsol": 108.4}, "O 1s": {"r²SCAN": 537.97, "HSE06": 537.95, "PBEsol": 537.94}}, "electronic_permittivity_in_the_slab's_middle_in_r²SCAN": 2.2, "change_of_the_vacuum_level_from_the_clean_face's_in_r²SCAN_eV": -0.49}, "lines": [{"line": "Ga 2p3/2", "atom": "Ga1", "which_is": "Ga in C2H6GaN, bonded to N, and to 2 O of the surface", "atoms_like_it_with_itself": 1, "bond_lengths_ang": {"N": [1.93], "surface O": [1.82, 2.21]}, "height_over_the_clean_face's_outermost_heavy_atom_ang": 1.0, "doubt": "The atom has a moment, so its measured line is split by the hole's spin, and this is only about the mean of those parts.", "binding_energy_eV": {"r²SCAN": 1123.36, "HSE06": 1123.51, "PBEsol": 1123.18}, "shifts": [{"from": "free Ga(NMe2)3's Ga bonded to 3 N", "eV": {"r²SCAN": 0.75, "HSE06": 0.81, "PBEsol": 0.7}, "initial-state_part_in_r²SCAN_eV": 1.23, "final-state_part_in_r²SCAN_eV": -0.48}], "in_r²SCAN": {"bader_charge_without_and_with_the_hole_e": [1.18, 1.53], "species'_gain_of_bader_electrons_with_the_hole": 0.28, "moment_without_and_with_the_hole_muB": [0.32, 0.18], "correction_for_the_hole's_images_already_included_eV": 2.16}}, {"line": "N 1s", "atom": "N2", "which_is": "N in C2H6GaN, bonded to 2 C and Ga", "atoms_like_it_with_itself": 1, "bond_lengths_ang": {"C": [1.46, 1.47], "Ga": [1.93]}, "hydrogen_bonds": ["accepted from O, 1.59 Å from the H"], "height_over_the_clean_face's_outermost_heavy_atom_ang": 1.5, "binding_energy_eV": {"r²SCAN": 404.01, "HSE06": 404.05, "PBEsol": 404.22}, "shifts": [{"from": "free Ga(NMe2)3's N bonded to 2 C and Ga", "eV": {"r²SCAN": 0.47, "HSE06": 0.48, "PBEsol": 0.5}, "initial-state_part_in_r²SCAN_eV": 1.26, "final-state_part_in_r²SCAN_eV": -0.79}], "in_r²SCAN": {"bader_charge_without_and_with_the_hole_e": [-1.2, -1.17], "species'_gain_of_bader_electrons_with_the_hole": 0.22, "moment_without_and_with_the_hole_muB": [0.15, 0.06], "correction_for_the_hole's_images_already_included_eV": 2.21}}, {"line": "C 1s", "atom": "C3", "which_is": "C in C2H6GaN, bonded to 3 H and N", "atoms_like_it_with_itself": 2, "bond_lengths_ang": {"H": [1.09, 1.1, 1.1], "N": [1.46]}, "height_over_the_clean_face's_outermost_heavy_atom_ang": 1.7, "binding_energy_eV": {"r²SCAN": 291.23, "HSE06": 291.24, "PBEsol": 291.21}, "shifts": [{"from": "free Ga(NMe2)3's C bonded to 3 H and N", "eV": {"r²SCAN": 0.18, "HSE06": 0.18, "PBEsol": 0.18}, "initial-state_part_in_r²SCAN_eV": 0.82, "final-state_part_in_r²SCAN_eV": -0.64}], "in_r²SCAN": {"bader_charge_without_and_with_the_hole_e": [0.35, -0.75], "species'_gain_of_bader_electrons_with_the_hole": 0.12, "range_of_the_like_atoms'_initial-state_shifts_from_this_one_eV": [0.0, 0.06], "correction_for_the_hole's_images_already_included_eV": 2.23}}, {"line": "O 1s", "atom": "O4", "which_is": "surface O bonded to H and Si, and to Ga of the species", "atoms_like_it_with_itself": 1, "bond_lengths_ang": {"H": [0.97], "Si": [1.67], "species Ga": [2.21]}, "height_over_the_clean_face's_outermost_heavy_atom_ang": 0.0, "binding_energy_eV": {"r²SCAN": 539.35, "HSE06": 539.37, "PBEsol": 539.24}, "shifts": [{"from": "the substrate's own line", "eV": {"r²SCAN": 1.38, "HSE06": 1.41, "PBEsol": 1.3}, "initial-state_part_in_r²SCAN_eV": 1.39, "final-state_part_in_r²SCAN_eV": -0.01}], "in_r²SCAN": {"bader_charge_without_and_with_the_hole_e": [-1.46, -0.92], "correction_for_the_hole's_images_already_included_eV": 2.07}}, {"line": "O 1s", "atom": "O5", "which_is": "surface O bonded to Si, and to Ga of the species", "atoms_like_it_with_itself": 1, "bond_lengths_ang": {"Si": [1.59], "species Ga": [1.82]}, "height_over_the_clean_face's_outermost_heavy_atom_ang": -0.3, "binding_energy_eV": {"r²SCAN": 536.49, "HSE06": 536.47, "PBEsol": 536.53}, "shifts": [{"from": "the substrate's own line", "eV": {"r²SCAN": -1.48, "HSE06": -1.48, "PBEsol": -1.41}, "initial-state_part_in_r²SCAN_eV": -0.83, "final-state_part_in_r²SCAN_eV": -0.65}], "in_r²SCAN": {"bader_charge_without_and_with_the_hole_e": [-1.48, -0.85], "correction_for_the_hole's_images_already_included_eV": 2.05}}], "agreement_of_the_functionals": {"shifts_whose_sign_they_agree_on": 5, "shifts_whose_sign_they_disagree_on": 0, "their_mean_span": "0.07 eV, or 8% of the shifts' mean size"}, "clean_face's_top_atoms'_binding_energies_in_r²SCAN_eV": ["O bonded to H and Si, 0.3 Å deep: 538.52", "O bonded to 2 Si, 1.3 Å deep: 538.13", "O bonded to 2 Si, 1.9 Å deep: 538.04", "O bonded to 2 Si, 2.9 Å deep: 537.98"], "structure": {"about": "In Å, with z along the outward normal. The atoms with lines are numbered, and the rest of the species and the slab's nearest atoms follow.", "cell_ang": [[12.857, 0.0, 0.0], [-2.052, 12.692, 0.0], [0.0, 0.0, 22.0]], "atoms": ["Ga1 0.00 0.00 0.00", "N2 -0.19 1.84 0.55", "C3 1.03 2.64 0.67", "O4 1.97 0.03 -1.00", "O5 -1.24 -0.24 -1.31", "C -0.99 1.95 1.77", "H -1.31 2.99 1.90", "H -1.89 1.33 1.68", "H -0.45 1.64 2.67", "H 1.60 2.63 -0.26", "H 1.69 2.31 1.49", "H 0.75 3.68 0.88", "H 2.36 -0.85 -0.89", "Si -1.48 -0.89 -2.75", "H -1.14 2.63 -0.45", "Si 2.32 0.78 -2.46", "O 0.99 1.62 -2.76", "O -1.81 3.25 -0.94", "O -0.95 0.16 -3.89", "O 2.57 -0.38 -3.54", "O -0.66 -2.28 -2.90", "O -3.02 -1.28 -3.06", "O 3.59 1.76 -2.31", "Si -0.21 1.59 -3.87", "O 2.27 -3.26 -1.36", "O -0.16 4.91 -2.29"]}, "run_times": ["the ground state of a slab in VASP, in PBEsol and then r²SCAN and then HSE06, with its answer to a field (121 atoms): 2,417 s on 16 vCPUs (AMD EPYC).", "a core hole of a slab in VASP, in PBEsol and then r²SCAN and then HSE06, 5 runs (121 atoms): 1,199 to 1,714 s each on 16 vCPUs (AMD EPYC, Intel Xeon)."]}